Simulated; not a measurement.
{"title": "On amorphous AlOF, one Al atom takes 1 HCOO in exchange for the surface's halide", "sort": "ligand exchange", "process": "A model of a step in thermal atomic layer etching. Materials and reagents are varied systematically, so this pair needn't be a known or workable etch.", "surface": "amorphous AlOF. The reacting atom is one of the top Al atoms, chosen for its bonds to F. As prepared it has 4 F and 2 O as neighbours, of which 1 F is terminal. But the starting surface here is a rebuilt form that a search found, 0.21 eV below the prepared one in r²SCAN+rVV10, in which the Al atom has 4 F and 2 O as neighbours. An O and an F have also traded sites about 5 Å from that atom, which gives 0.05 eV of that gain.", "notation": "Each energy is that of its equation's right side less the left, so it's negative where energy is released. What isn't in square brackets is a gas.", "series": [{"series": "On fluorides and fluorinated surfaces, a metal atom takes 1 HCOO in exchange for the surface's halide", "what_changes": "the surface", "here": "amorphous AlOF"}, {"series": "On amorphous AlOF, one Al atom takes 1 of an anionic ligand in exchange for the surface's halide", "what_changes": "the ligand", "here": "HCOO"}, {"series": "On amorphous AlOF, one Al atom takes one HCOO after another", "what_changes": "their number", "here": 1}], "method": {"slab": "The slab is the lowest of 16 melts that were quenched within about 25 ps by the learned potential PET-MAD with D3(BJ). Both its sides were relaxed in r²SCAN+rVV10 before its lowest atoms were held. For this record DFT relaxed all but the 50 held atoms of the slab's 108 (Al₃₆O₃₆F₃₆), in a periodic cell of 11.80 by 11.80 Å at 90° (1.39 nm²) that is 30 Å high.", "dft": "Plane-wave PAW DFT in our DFT code, with a cutoff of 570 eV (around which the plane waves fade out), the Γ point alone, Gaussian smearing of 0.02 eV and a dipole correction. Each gas is one molecule in a box, at the same cutoff. Structures were converged on r²SCAN+rVV10's own forces, to 0.03 eV/Å unless a doubt says otherwise, by our optimiser, in which a learned potential only chooses the next point. Each energy is then a single point with a search for lower electronic states, magnetic ones included. The values in HSE06-D3(BJ), rev-vdW-DF2, RPBE and ωB97M-V are such single points on r²SCAN+rVV10's structures, and not those methods' own minima or saddles. RPBE has no dispersion term, so can put a state that dispersion binds, as it does a large adsorbed molecule, far too high.", "search": "Each changed surface was searched with the potential PET-MAD-S 1.6, learned from r²SCAN without spin, with D3(BJ) added, in 432 to 672 relaxations from random starts, short hot dynamics, ligands placed anew and hops of anions. Only forms in which every ligand is whole and bonded to the reacting atom, and no other metal atom has moved by over 1.6 Å, were counted. Those counts include a deeper search, from new starts and with more moves of anions, for the starting surface, the surface with 1 HCOO on its Al atom and 1 F fewer and the surface without its Al atom and 3 F. The prepared surface stays the start unless DFT puts another form over 0.1 eV lower. A further search began from a form of the state before that DFT had relaxed. The vacancy was also searched without the limit on moves. More starts were then made from these states' forms and their relatives' (with other ligands, or more or fewer, on this slab or a like one), and most were first relaxed and ranked with a second learned potential. Such a start led DFT to the given form of [the starting surface], [the surface without its Al atom and 3 F] and [the surface without its Al atom and 3 F, with its other metal atoms free to change sites]. This record's counts and times leave out that ranking, and the starts that weren't kept. Molecules' shapes and spins were searched with the learned potential OrbMol-v2. DFT relaxed the lowest one or few of each, and its own lowest is given. A lower form may exist."}, "known_errors": ["This sort missed our check against the temperatures at which chlorosilanes and TiCl₄ begin to etch fluoride powders, which tests only an order. Over 17 cases, the energy of an atom's whole removal from one flat face in r²SCAN+rVV10 put 28 of 38 like pairs (74%) in the measured order, where the mark was 75% and chance gives 50%. Those cases rest on seven slabs, and no other ligand or sort of surface was tested.", "A search with twice the effort and another seed led DFT to a form of one of the changed surfaces over 0.1 eV lower in 11 of 46 repeated cases (by up to 1.33 eV). Those repeats were made without any deeper search. On halides, slabs with 1.5 to 2.1 times the atoms changed 12 cases' energies by 0.076 eV on average (2.1% of their mean size), and by at most 0.22. VASP, on the same structures and where it found the same total moments, changed 26 cases' energies by 0.035 eV on average (1.3% of their mean size), and by at most 0.18. A finer k-mesh changed 24 cases' energies by 0.007 eV on average (0.2% of their mean size), and by at most 0.08.", "With two or more ligands on the atom, one search alone can miss a far lower form. ", "Molecules and crystals passed our check of the changes between like cases, against measured or tabulated enthalpies, which include the vibrations that these energies lack. r²SCAN+rVV10's mean errors, with their shares of the enthalpies' mean size, were 0.17 eV (5%) for 19 sublimations of halides, 0.10 eV (9%) for 13 gaseous dimers and adducts, 0.31 eV (33%) for 9 gas reactions that each exchange two to four F for Cl (half of it from InF₃ alone) and 0.33 eV (35%) for 4 reactions that form gaseous acetylacetonates. In the first two groups its values mostly lie above the enthalpies. On r²SCAN+rVV10's structures the four shares were 4, 8, 50 and 52% in HSE06-D3(BJ); 11, 10, 39 and 46% in rev-vdW-DF2; 43, 42, 41 and 53% in RPBE; 4, 5, 35 and 24% in ωB97M-V.", "Energies are electronic ones, extrapolated to no smearing, with no zero-point, thermal or entropy terms and no spin–orbit coupling. They hold for this slab and coverage, and the slab's size wasn't varied for this case.", "These are differences between minima. No barrier was calculated, nor any decomposition of the ligands, and each gas is the one written molecule, though some would condense or form larger ones."], "doubts": ["An amorphous surface has many unlike sites, and this is one site of one small model."], "values": [{"quantity": "energy to take up the last ligand from its acid", "definition": "[the starting surface] + HCOOH → [the surface with 1 HCOO on its Al atom and 1 F fewer] + HF", "eV": {"r²SCAN+rVV10": -0.73, "HSE06-D3(BJ)": -0.69, "rev-vdW-DF2": -0.67, "RPBE": -0.41, "ωB97M-V": -0.74}, "agreement": "The 4 methods with dispersion agree on the sign, and span 0.07 eV, or 10% of r²SCAN+rVV10's value. RPBE, without dispersion, has the same sign as r²SCAN+rVV10."}, {"quantity": "energy for the atom to leave with its ligands", "definition": "[the surface with 1 HCOO on its Al atom and 1 F fewer] → [the surface without its Al atom and 3 F] + AlF₂(HCOO)", "eV": {"r²SCAN+rVV10": 5.94, "HSE06-D3(BJ)": 5.59, "rev-vdW-DF2": 5.0, "RPBE": 3.03, "ωB97M-V": 5.81}, "agreement": "The 4 methods with dispersion agree on the sign, and span 0.94 eV, or 16% of r²SCAN+rVV10's value. RPBE, without dispersion, has the same sign as r²SCAN+rVV10."}, {"quantity": "energy for the atom to leave as its plain halide", "definition": "[the starting surface] → [the surface without its Al atom and 3 F] + AlF₃", "eV": {"r²SCAN+rVV10": 5.57, "HSE06-D3(BJ)": 5.24, "rev-vdW-DF2": 4.59, "RPBE": 2.79, "ωB97M-V": 5.41}, "agreement": "The 4 methods with dispersion agree on the sign, and span 0.98 eV, or 18% of r²SCAN+rVV10's value. RPBE, without dispersion, has the same sign as r²SCAN+rVV10."}, {"quantity": "energy of the whole removal from this site", "definition": "[the starting surface] + HCOOH → [the surface without its Al atom and 3 F] + AlF₂(HCOO) + HF", "eV": {"r²SCAN+rVV10": 5.21, "HSE06-D3(BJ)": 4.89, "rev-vdW-DF2": 4.33, "RPBE": 2.62, "ωB97M-V": 5.07}, "agreement": "The 4 methods with dispersion agree on the sign, and span 0.88 eV, or 17% of r²SCAN+rVV10's value. RPBE, without dispersion, has the same sign as r²SCAN+rVV10."}, {"quantity": "energy of the vacancy's healing", "definition": "[the surface without its Al atom and 3 F] → [the surface without its Al atom and 3 F, with its other metal atoms free to change sites]", "eV": {"HSE06-D3(BJ)": -0.72, "rev-vdW-DF2": -0.57, "RPBE": -0.14, "ωB97M-V": -0.73}}], "notes": ["With 1 HCOO, 1 of the surface's own O has changed site. That state's energy includes this, on which the methods can differ much.", "Around the vacancy, 1 of the surface's own O has changed site. That state's energy includes this, on which the methods can differ much.", "The energies of leaving and removal are to the vacancy at the atom's own site. Adding the energy of healing gives them once its neighbours have moved."], "states": {"about": "All of these are r²SCAN+rVV10's, unless a key names another method. An atom's number is its place in the cell, and a bonded neighbour is any atom within about 1.3 times the sum of the covalent radii. A slab's gap and edges are those of the whole thin slab at its k-points, surface states and underside included, so they aren't the material's own. Where a molecule has no bound empty level, its LUMO is a state of its box. The dipole is the whole cell's, and is positive where its positive end is on top. Numbers differ from state to state. Positions are those of the reacting atom, its ligands and their bonded neighbours, or of the atoms around a vacancy, with the vacuum along +z.", "each": [{"state": "the starting surface", "formula": "Al₃₆O₃₆F₃₆", "other_starts_relaxed_by_dft_lie_higher_by_eV": [0.05, 0.17, 0.21], "bonded_neighbours_Å": {"Al1": "F51 1.67, F59 1.93, F38 1.97, F57 2.10, O92 1.83, O83 1.92"}, "bonds_that_tie_it_to_the_surface_Å": {"Al1": [1.83, 1.92, 1.93, 1.97, 2.1]}, "bader_charges_e": {"Al1": 2.63}, "gap_eV": {"r²SCAN+rVV10": 4.72, "HSE06-D3(BJ)": 5.81}, "band_edges_from_the_vacuum_eV": {"r²SCAN+rVV10": {"highest_filled": -8.17, "lowest_empty": -3.46}, "HSE06-D3(BJ)": {"highest_filled": -9.03, "lowest_empty": -3.23}}, "dipole_e_Å": -0.18, "positions_Å": "Al1 8.30 4.44 13.32; F38 10.25 4.76 13.24; F51 8.59 3.05 14.20; F57 8.59 6.01 14.68; F59 6.50 4.71 13.95; O83 7.48 3.70 11.75; O92 8.21 5.95 12.31"}, {"state": "the surface with 1 HCOO on its Al atom and 1 F fewer", "formula": "Al₃₆CHO₃₈F₃₅", "other_starts_relaxed_by_dft_lie_higher_by_eV": [0.24, 0.27, 0.4, 0.64], "bonded_neighbours_Å": {"Al1": "O91 1.78, O110 1.81, O82 1.91, F55 1.91, F58 1.93, F56 1.98"}, "bonds_that_tie_it_to_the_surface_Å": {"Al1": [1.78, 1.91, 1.91, 1.93, 1.98]}, "ligands'_bonds_to_metal_atoms_Å": ["HCOO: O108–Al30 1.83, O110–Al1 1.81"], "rise_from_its_starting_place_Å": -0.02, "bader_charges_e": {"Al1": 2.63, "O108": -1.34, "O110": -1.38, "sum over the ligands": -0.85}, "gap_eV": {"r²SCAN+rVV10": 4.07, "HSE06-D3(BJ)": 5.41}, "band_edges_from_the_vacuum_eV": {"r²SCAN+rVV10": {"highest_filled": -7.65, "lowest_empty": -3.57}, "HSE06-D3(BJ)": {"highest_filled": -8.49, "lowest_empty": -3.08}}, "dipole_e_Å": 0.22, "positions_Å": "Al1 8.30 4.52 13.30; Al30 7.40 0.38 14.11; F55 10.20 4.65 13.18; F56 8.61 5.96 14.63; F58 6.49 4.69 13.96; O82 7.51 3.69 11.78; O91 8.19 5.98 12.29; O108 7.60 1.47 15.57; C109 8.00 2.65 15.42; O110 8.50 3.05 14.33; H111 7.92 3.33 16.27"}, {"state": "HCOOH", "formula": "CH₂O₂", "bonded_neighbours_Å": {"H1": "O2 0.97"}, "bader_charges_e": {"H1": 0.59, "O4": -1.21}}, {"state": "HF", "formula": "HF", "bonded_neighbours_Å": {"H1": "F2 0.92"}, "bader_charges_e": {"H1": 0.72, "F2": -0.72}}, {"state": "the surface without its Al atom and 3 F", "formula": "Al₃₅O₃₆F₃₃", "other_starts_relaxed_by_dft_lie_higher_by_eV": [0.07, 0.2, 0.29, 0.48], "bonded_neighbours_Å": {"F53": "Al2 1.87, Al7 2.02, Al22 2.11", "F55": "Al20 1.65", "O79": "Al6 1.68, Al22 1.73", "F37": "Al30 1.81, Al2 2.04", "Al22": "O79 1.73, O78 1.76, O81 1.82, O70 1.88, F53 2.11", "Al2": "O77 1.79, O100 1.83, O98 1.85, F53 1.87, F37 2.04", "Al30": "O94 1.76, O83 1.76, F37 1.81, F41 1.97, F54 2.11", "Al7": "O77 1.74, O97 1.76, O70 1.77, O83 1.82, F53 2.02"}, "gap_eV": {"r²SCAN+rVV10": 4.29, "HSE06-D3(BJ)": 5.41}, "dipole_e_Å": -0.19, "positions_Å": "Al2 20.20 7.27 13.61; Al7 21.09 7.03 10.95; Al22 18.78 5.18 10.91; Al30 23.31 5.81 12.74; F37 21.96 6.26 13.87; F53 20.14 5.91 12.34; F55 18.23 4.63 14.16; O79 19.24 3.65 11.57"}, {"state": "AlF₂(HCOO)", "formula": "AlCHO₂F₂", "bonded_neighbours_Å": {"Al1": "F3 1.63, F2 1.63, O4 1.88, O6 1.88, C5 2.19"}, "bader_charges_e": {"Al1": 2.59, "F2": -0.87, "F3": -0.87, "O4": -1.32, "O6": -1.32}, "homo_lumo_gap_eV": {"r²SCAN+rVV10": 6.62, "HSE06-D3(BJ)": 7.98}, "positions_Å": "Al1 8.51 8.98 8.03; F2 8.65 9.88 9.39; F3 9.16 9.49 6.62; O4 8.69 7.13 8.33; C5 7.44 7.07 8.10; O6 6.84 8.15 7.84; H7 6.91 6.11 8.14"}, {"state": "AlF₃", "formula": "AlF₃", "bonded_neighbours_Å": {"Al1": "F4 1.63, F3 1.63, F2 1.63"}, "bader_charges_e": {"Al1": 2.6, "F4": -0.87}}, {"state": "the surface without its Al atom and 3 F, with its other metal atoms free to change sites", "formula": "Al₃₅O₃₆F₃₃", "other_starts_relaxed_by_dft_lie_higher_by_eV": [0.17, 0.2, 0.35, 0.63, 0.95, 1.04], "bonded_neighbours_Å": {"Al34": "F50 1.65, O79 1.75, O88 1.78, O98 1.83", "F50": "Al34 1.65", "O88": "Al34 1.78, Al7 1.92, Al2 2.00, Al22 2.03", "O79": "Al34 1.75, Al6 1.76, Al22 1.91", "Al2": "O77 1.76, O98 1.86, O88 2.00, F54 1.80, F37 1.88", "F37": "Al30 1.85, Al2 1.88", "Al20": "F40 1.66, O81 1.78, O86 1.79, O98 1.84", "Al30": "O83 1.74, O94 1.74, F37 1.85, F41 1.93, F55 2.10"}, "gap_eV": {"r²SCAN+rVV10": 4.68, "HSE06-D3(BJ)": 5.76}, "dipole_e_Å": -0.18}]}, "run_times": ["r²SCAN+rVV10 relaxation in our DFT code, with the learned potential PET-MAD choosing the steps, 22 runs (104 to 111 atoms): 40 to 246 s each on 16 vCPUs (AMD EPYC, AMD EPYC 9755, Intel Xeon, Intel Xeon 6975P-C).", "r²SCAN+rVV10 single point in our DFT code, with a search for lower electronic states, 22 runs (104 to 111 atoms): 45 to 262 s each on 16 vCPUs (AMD EPYC, AMD EPYC 9755, Intel Xeon).", "search for low forms with the learned potential PET-MAD and D3(BJ), 9 runs (104 to 111 atoms): 607 to 4,035 s each on 16 vCPUs (AMD EPYC, Intel Xeon).", "search for low forms with the learned potential PET-MAD and D3(BJ) (108 atoms): 3,454 s on 32 vCPUs (AMD EPYC).", "rev-vdW-DF2 single point in our DFT code, with a search for lower electronic states, 4 runs (104 to 111 atoms): 74 to 142 s each on 16 vCPUs (AMD EPYC 9755, Intel Xeon).", "RPBE single point in our DFT code, with a search for lower electronic states, 4 runs (104 to 111 atoms): 40 to 72 s each on 16 vCPUs (AMD EPYC 9755, Intel Xeon).", "HSE06-D3(BJ) single point in our DFT code, with a search for lower electronic states, 3 runs (104 to 108 atoms): 12 to 19 s each on one H100.", "ωB97M-V single point in our DFT code, with a search for lower electronic states, 3 runs (104 to 108 atoms): 28 to 35 s each on one H100.", "HSE06-D3(BJ) single point in our DFT code, with a search for lower electronic states (111 atoms): 575 s on 16 vCPUs (Intel Xeon).", "ωB97M-V single point in our DFT code, with a search for lower electronic states (111 atoms): 1,225 s on 16 vCPUs (Intel Xeon).", "search for a molecule's low forms with the learned potential OrbMol-v2, 4 runs (2 to 7 atoms): 11 to 21 s each on 8 vCPUs (AMD EPYC).", "r²SCAN+rVV10 relaxation of a molecule in our DFT code, with the learned potential OrbMol-v2 choosing the steps, 4 runs (2 to 7 atoms): 12 to 19 s each on 16 vCPUs (AMD EPYC).", "r²SCAN+rVV10 single point of a molecule in our DFT code, with a search for lower electronic states, 4 runs (2 to 7 atoms): 29 to 40 s each on 8 vCPUs (AMD EPYC).", "rev-vdW-DF2 single point of a molecule in our DFT code, with a search for lower electronic states, 4 runs (2 to 7 atoms): 18 to 24 s each on 8 vCPUs (AMD EPYC).", "RPBE single point of a molecule in our DFT code, with a search for lower electronic states, 4 runs (2 to 7 atoms): 9 to 13 s each on 8 vCPUs (AMD EPYC).", "HSE06-D3(BJ) single point of a molecule in our DFT code, with a search for lower electronic states, 4 runs (2 to 7 atoms): 19 to 30 s each on 8 vCPUs (AMD EPYC).", "ωB97M-V single point of a molecule in our DFT code, with a search for lower electronic states, 3 runs (2 to 5 atoms): 63 to 72 s each on 8 vCPUs (AMD EPYC).", "a run of our DFT code that needed more memory (7 atoms): 38 s on 8 vCPUs (AMD EPYC).", "ωB97M-V single point of a molecule in our DFT code, with a search for lower electronic states (7 atoms): 19 s on one H200."]}